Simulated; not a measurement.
{"formula": "TiNb3", "space_group": "Fm-3m", "property": "magnetocrystalline anisotropy and orbital moments", "method": {"name": "r²SCAN with spin–orbit coupling, by second variation with a local stand-in for r²SCAN's exchange–correlation kernel in the spins' response", "program": "dft", "known_error": "We haven't tested its orbital moments against measurements."}, "notes": ["Orbital moments are means over a site's atoms, within atomic spheres, in second variation, and positive where parallel to the atom's spin.", "The finest k-mesh has 512 points, with 52 empty bands and a smearing of 0.1 eV.", "An element's sites are numbered as they come in the structure.", "The remaining notes are on the crystal's structure and ground state.", "r²SCAN can give a metal moments that are too large, or that the real one lacks, and can choose the wrong order."], "values": {"anisotropy_constant_MJ_per_m3": null, "spin_magnetisation_T": 0.26, "orbital_moments_μB": {"spins along a": {"Ti": -0.03, "Nb1": -0.003}}}, "structure": {"cell": {"a": 6.584}, "sites": [["Ti", "4a", 0, 0, 0], ["Nb", "4b", 0.5, 0.5, 0.5], ["Nb", "8c", 0.25, 0.25, 0.25]], "relaxed_in": "r²SCAN", "starting_structure": "a calculated one from the Open Quantum Materials Database"}, "ground_state": {"method": "r²SCAN", "program": "dft", "energy_above_hull_meV_per_atom": 43, "magnetic_order": "ferromagnetic"}, "notes_on_the_results": {"notes": ["Spin–orbit coupling is added to the collinear state by second variation. In r²SCAN the spin moments within atomic spheres are Ti 0.77, Nb1 −0.13, Nb2 0.26 μB.", "The crystal and its order are cubic, so to second order in the coupling no direction is favoured. The fourth-order constant that is left isn't calculated. In a metal it is usually some hundredths of a MJ/m³, but can be much more where an atom has a large orbital moment."]}, "run_times": {"this_property": ["r²SCAN single point with force-theorem magnetic anisotropy (4 atoms, 8×8×8 k-mesh, spin-polarised): 25 s on 4 vCPUs (Intel Xeon)."]}}